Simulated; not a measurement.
{"formula": "Y6Cu11O24", "space_group": "P-1", "property": "band gap", "method": {"name": "HSE06, without phonons or spin–orbit coupling", "program": "dft", "known_error": "In our tests on nine magnetic oxides of copper, HSE06's gap was always wider than the measured one, by 1.4 eV on average."}, "notes": ["Whether the gap is direct is left open, since the calculated cell is nearly 3 copies of a smaller one, whose bands it folds together.", "HSE06 can hold up moments and open a false gap in a compound of more than divalent copper that is really a metal.", "The remaining notes are on the crystal's structure and ground state.", "r²SCAN can choose the wrong magnetic order, or give one to a crystal that really has none."], "caution": "The crystal's structure or ground state is in some doubt; see the notes after the results.", "structure": {"cell": {"a": 6.263, "b": 8.087, "c": 9.902, "alpha": 113.96, "beta": 97.44, "gamma": 91.1}, "sites": [["Y", "2i", 0.0737, 0.7114, 0.1769], ["Y", "2i", 0.247, 0.6301, 0.5007], ["Y", "2i", 0.4247, 0.0381, 0.829], ["Cu", "1a", 0, 0, 0], ["Cu", "1e", 0.5, 0.5, 0], ["Cu", "1f", 0.5, 0, 0.5], ["Cu", "2i", 0.1585, 0.1629, 0.3397], ["Cu", "2i", 0.1614, 0.6704, 0.8383], ["Cu", "2i", 0.3299, 0.3359, 0.6657], ["Cu", "2i", 0.337, 0.3364, 0.1652], ["O", "2i", 0.0122, 0.3566, 0.3399], ["O", "2i", 0.0339, 0.003, 0.8174], ["O", "2i", 0.0409, 0.2931, 0.6188], ["O", "2i", 0.0642, 0.3844, 0.082], ["O", "2i", 0.2921, 0.0811, 0.0565], ["O", "2i", 0.3004, 0.9305, 0.5869], ["O", "2i", 0.3039, 0.32, 0.8421], ["O", "2i", 0.3113, 0.9662, 0.328], ["O", "2i", 0.3329, 0.7005, 0.0141], ["O", "2i", 0.3601, 0.3382, 0.4847], ["O", "2i", 0.3755, 0.5925, 0.2785], ["O", "2i", 0.3904, 0.7169, 0.7565]], "relaxed_in": "r²SCAN", "starting_structure": "a calculated one from the Materials Project"}, "values": {"band_gap_eV": 1.17, "gap_type": null, "least_direct_gap_eV": null, "sizes_of_the_largest_moments_within_atomic_spheres_μB": {"Cu": 0.7}}, "ground_state": {"method": "r²SCAN", "program": "dft", "energy_above_hull_meV_per_atom": 28, "band_gap_eV": 0.08, "magnetic_order": "ferromagnetic", "kind_of_order_is_decided_in_this_method": false}, "notes_on_the_results": {"notes": ["The remaining notes are on the crystal's structure and ground state.", "The magnetic order is undecided, since the lowest states are too close to rank with confidence.", "The gap depends on the order: in r²SCAN and on the same k-points, another state, with opposed spins and no net moment, has a gap of 0.24 eV."]}, "run_times": {"this_property": ["HSE06 single point with band energies, 2 runs (41 atoms, 16 k-points, bands at 7 k-points, spin-polarised): 98 s to 2.0 min each on 32 vCPUs (AMD EPYC)."]}}